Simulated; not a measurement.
{"defect": "a vacancy of O", "place": "4.3 Å from the electrode's outer plane at interface 1, in the monoclinic HfO₂", "stack": "monoclinic HfO₂(010) between TiN(001) electrodes", "series": ["A vacancy of O (3-fold in the interior), in a stack of monoclinic HfO₂(010) between TiN(001) electrodes, by its depth"], "model": "The clean cell has 288 atoms and an area of 107 Å², with sides of 10.6 and 10.7 Å. It repeats the electrode and the oxide with no vacuum, so it's a shorted capacitor with two interfaces, whose outer planes of metal are 21.5 Å apart. The electrode is 5 atomic planes of rock-salt TiN(001). It's strained by +2.5% and −3.0% in the plane, to fit the oxide, which has r²SCAN's lattice. The oxide has its exact formula, with no further oxygen for the electrode. From interface 1 to 2, its planes of 8 cations have 12, 12, 16, 16, 16, 16, 13 and 11 O atoms before, between and after them. The electrode has drawn O outwards, so that the oxide's outer layers are rebuilt and have O vacancies of their own. The learned potential PET-MAD annealed its faces from 2200 K, with springs that kept the electrode whole and the layers from mixing. r²SCAN took the lowest of 3 such stacks, tried 14 local disturbances on it (none of the last round lowered it by over 0.06 eV), and relaxed its atoms and period. It is one model, and a real interface has many structures. ", "method": "Plane-wave PAW DFT, with waves that fade out about a cutoff of 510 eV and end at 561, a shifted 2×2×1 k-mesh and 0.2 eV of Gaussian smearing, extrapolated to none. The meta-GGA r²SCAN and the screened hybrid HSE06 each relaxed all the atoms, and the meta-GGA LAK is a single point on r²SCAN's structures. Each functional's last run had a search for lower electronic states, and a free spin unless a note says otherwise. A hybrid gives the oxide the widest gap of these, and is the least suited to the metal. The learned potential PET-MAD relaxed 9 starts at this site. r²SCAN relaxed 3 of the resulting forms and the unrelaxed site, and then the lowest with its ions moved as for a higher and a lower charge. HSE06 began from r²SCAN's lowest, from any near rival of another charge, from the unrelaxed site, and with those moves if a level lay near the Fermi level. Before r²SCAN's lowest form was chosen, another learned potential relaxed 64 distortions of the best so far, and r²SCAN relaxed 1 of the new forms that it gave. The lattice is the clean stack's. Every formation energy includes r²SCAN's step to a 4×4×1 mesh, which is −0.01 eV. The oxide's band edges are its bulk's in the same functional, lined up by the potential at its inner atoms. The cell is neutral, so any charge on the defect comes from the electrodes, whose Fermi level sets it. Every value is for this cell's 9.4 × 10¹³ defects per cm², with no correction to a lone defect. Inside the oxide that density favours smaller charges, lowers a positive defect's levels and raises a negative one's. No value has vibrations or temperature.", "known_errors": "Against 10 measured barriers for electrons, in stacks with stoichiometric interfaces, HSE06 was 1.34 eV off on average (42% of their size), mostly too low. That failed our check, as it did no better between like cases than predicting no change. Against 8 measured barriers for electrons, in stacks with oxidised interfaces, HSE06 was 0.80 eV off on average (25% of their size), mostly too low. That failed our check, as it did no better between like cases than predicting no change. A defect's shift of the barrier had the measured sign in 9 of 9 cases in HSE06, as a median over sites, though 7 of those medians were under 0.1 eV. No formation energy or size of a shift was checked. Where this model's barriers differ from a real gate's, a defect inside the oxide can take another charge there, and its energy differs by about its charge times that. In r²SCAN, doubling the cell's area (at one k-point) lowered the formation energies of charged defects inside the oxide by 0.07 to 0.21 eV in HfO₂ (four cases, averaging 3.5% of their mean size) and by 0.4 to 0.5 eV in SiO₂ (three, 23%). It moved two in amorphous Al₂O₃ by −0.1 and +0.7 eV, the second of which had rebuilt the small cell's glass, and two at an interface by up to 0.06 eV. A harder search, from other random starts, agreed within 0.02 eV in 22 of 23 sampled cases, and lowered one O vacancy in a glass by 1.4 eV (23%). Both used only PET-MAD. Further starts from another learned potential lowered 5 of 50 cases by over 0.1 eV, by a median of 0.4 eV (19%) and up to 4.8, and the method says whether this case had those. No search annealed, so a lower form can still be missed, above all in a glass.", "notes": ["The barrier's shift is this form's, and not the defect's in general. In r²SCAN another form, in which no atom has left its site, is 0.28 eV higher, and at this cell's density shifts it by −0.04 eV instead of +0.22.", "The clean oxide has filled states of its own in its gap, 0.6 eV under the Fermi level in r²SCAN."], "conventions": "A formation energy exchanges atoms with O₂ molecules. Edges and peaks count from the Fermi level, and the near atoms' places from the defect, with z rising through the oxide from interface 1 to 2. The barrier runs from the Fermi level to the oxide's conduction edge, and HSE06's is for its own relaxed stack. The bands' shift fades towards a far electrode because the two are shorted. The barrier's shift follows that of the bands back to the nearer interface, and a positive one raises the electrode's effective work function. A peak is one in the density of Kohn–Sham states on the oxide's atoms near the defect, between −5 and +2.8 eV, and isn't a charge transition level. An orbital of both spins that lay wholly on those atoms would count as two states. The energy of moving this site's O atom elsewhere is the vacancy's formation energy plus that of the O in its new place, in a separate cell with r²SCAN's structure, so the two don't interact. A negative scavenging energy means that the electrode's interior would take it. An O that is added at the interface often takes another's site and pushes that one along it or into the oxide, so its energy depends on this model's structure.", "the_site_in_the_clean_stack_in_r²SCAN": [{"atom": "O148", "bonds_angstrom": ["Hf 2.00", "Hf 2.11", "Hf 2.47"], "bader_charge": -1.38}], "formation_energy_eV": {"HSE06": 5.98, "LAK": 6.17, "r²SCAN": 6.23}, "scavenging_energies_eV": {"on an inner site of the electrode's N, which is pushed towards the interface or into it": {"HSE06": 6.35, "LAK": 6.43, "r²SCAN": 6.32}, "in a vacancy of N that the electrode already has": {"HSE06": 1.97, "LAK": 1.73, "r²SCAN": 1.66}}, "shift_of_that_barrier_eV": {"HSE06": 0.27, "LAK": 0.25, "r²SCAN": 0.22}, "agreement_of_the_functionals": {"formation_energy": "the same sign in all, with a spread of 0.25 eV, or 4% of its mean size", "shift_of_the_barrier": "the same sign in all, with a spread of 0.05 eV, or 20% of its mean size"}, "relaxed_structure": {"HSE06": {"bonds_angstrom": {"Hf153": {"O161": 2.02, "O138": 2.04, "O166": 2.06, "O149": 2.07, "O174": 2.43, "Hf131": 3.59}, "Hf131": {"O139": 1.92, "O143": 2.06, "O127": 2.1, "N99": 2.15, "O121": 2.34, "Hf153": 3.59}, "Hf160": {"O170": 2.04, "O152": 2.08, "O164": 2.1, "O150": 2.1, "O175": 2.19, "O166": 2.22}}, "distances_across_the_vacancy_angstrom": {"Hf153–Hf160": {"now": 3.46, "clean": 3.55}, "Hf153–Hf131": {"now": 3.59, "clean": 3.57}, "Hf131–Hf160": {"now": 4.45, "clean": 4.29}}, "new_bonds_between_host_atoms_angstrom": {"Hf133–O137": 2.32, "O137–Hf157": 2.33, "O138–Hf153": 2.04, "O140–Hf158": 2.2, "Hf153–O174": 2.43}, "broken_bonds_angstrom": {"Hf135–O150": 3.11, "Hf153–O169": 3.21, "Hf154–O170": 2.88}, "largest_move_of_a_host_atom_angstrom": {"within 5 Å": 1.19, "beyond": 1.38}, "near_atoms_angstrom": {"Hf153": [-0.12, -1.78, 1.04], "Hf131": [-0.41, -0.09, -2.12], "O166": [0.42, -0.31, 2.37], "Hf160": [2.05, 0.89, 1.45], "O139": [0.17, 1.73, -2.24], "O127": [1.61, -0.63, -2.28], "O149": [-1.94, -2.15, 0.14], "O138": [1.31, -2.82, 0.03], "Hf135": [2.2, 1.54, -1.87], "O143": [-2.47, -0.03, -2.15], "O121": [-0.67, -2.42, -2.2], "O150": [3.3, -0.37, 0.32], "O152": [2.38, 2.35, 0.01], "O163": [-1.68, 2.24, 1.95], "O169": [-2.36, -0.07, 2.57], "O175": [0.89, 2.15, 2.83], "Hf179": [-0.84, 1.12, 3.47], "O161": [-1.2, -2.92, 2.3], "O174": [1.42, -2.72, 2.68], "O170": [3.02, -0.2, 2.88], "N99": [-0.38, -0.3, -4.26], "O164": [3.56, 2.16, 2.17]}}, "r²SCAN": {"bonds_angstrom": {"Hf153": {"O161": 2.01, "O138": 2.04, "O166": 2.05, "O149": 2.07, "O174": 2.44, "Hf131": 3.58}, "Hf131": {"O139": 1.92, "O143": 2.06, "O127": 2.1, "N99": 2.16, "O121": 2.34, "Hf153": 3.58}, "Hf160": {"O170": 2.05, "O152": 2.08, "O164": 2.1, "O150": 2.11, "O175": 2.18, "O166": 2.21}}, "distances_across_the_vacancy_angstrom": {"Hf153–Hf160": {"now": 3.46, "clean": 3.53}, "Hf153–Hf131": {"now": 3.58, "clean": 3.55}, "Hf131–Hf160": {"now": 4.43, "clean": 4.25}}, "new_bonds_between_host_atoms_angstrom": {"Hf133–O137": 2.3, "O137–Hf157": 2.34, "O138–Hf153": 2.04, "O140–Hf158": 2.2, "Hf153–O174": 2.44}, "broken_bonds_angstrom": {"Hf135–O150": 3.05, "Hf153–O169": 3.17}, "largest_move_of_a_host_atom_angstrom": {"within 5 Å": 1.19, "beyond": 1.37}}}, "other_minima_without_the_electronic_search": {"HSE06": [{"eV_higher": 0.27}, {"eV_higher": 0.39, "spin_in_the_oxide_muB": 0.8}], "r²SCAN": [{"eV_higher": 0.28}, {"eV_higher": 0.36, "spin_in_the_oxide_muB": 0.7}]}, "electrons": {"HSE06": {"oxide_edges_nearest_the_defect_in_the_clean_stack_eV": {"valence": -4.62}, "those_edges_as_the_layer_of_defects_shifts_them_eV": {"valence": -4.61, "conduction": 1.08}, "peaks_that_it_adds_in_that_gap": [{"eV": -1.09, "state": "filled", "states_on_the_near_atoms": 1.6, "mostly_on": ["Hf131", "Hf153", "Hf160"]}, {"eV": 0.88, "state": "empty", "states_on_the_near_atoms": 0.7, "mostly_on": ["Hf131", "Hf135", "Hf160", "Hf153"]}], "bader_electrons_gained_by_the_electrode": -0.03, "bader_charges": {"Hf153": 2.18, "Hf131": 2.1, "Hf160": 2.57}, "their_changes_from_the_clean_stack": {"Hf153": -0.53, "Hf131": -0.46, "Hf160": -0.17}, "spin_on_the_near_atoms_muB": 0.0, "shift_of_the_oxide's_bands_eV_by_distance_from_that_interface": {"6 Å": 0.1, "9 Å": 0.16, "12 Å": 0.12, "14 Å": 0.1, "17 Å": 0.05}}, "LAK": {"oxide_edges_nearest_the_defect_in_the_clean_stack_eV": {"valence": -3.97}, "those_edges_as_the_layer_of_defects_shifts_them_eV": {"valence": -3.95, "conduction": 0.86}, "peaks_that_it_adds_in_that_gap": [{"eV": -0.99, "state": "filled", "states_on_the_near_atoms": 1.6, "mostly_on": ["Hf131", "Hf153", "Hf160"]}, {"eV": 0.63, "state": "empty", "states_on_the_near_atoms": 0.5, "mostly_on": ["Hf131", "Hf135", "Hf160", "Hf134"]}], "bader_electrons_gained_by_the_electrode": -0.04, "bader_charges": {"Hf153": 2.19, "Hf131": 2.09, "Hf160": 2.55}, "their_changes_from_the_clean_stack": {"Hf153": -0.51, "Hf131": -0.48, "Hf160": -0.19}, "spin_on_the_near_atoms_muB": 0.01, "shift_of_the_oxide's_bands_eV_by_distance_from_that_interface": {"6 Å": 0.09, "9 Å": 0.15, "12 Å": 0.11, "14 Å": 0.09, "17 Å": 0.05}}, "r²SCAN": {"oxide_edges_nearest_the_defect_in_the_clean_stack_eV": {"valence": -3.81}, "those_edges_as_the_layer_of_defects_shifts_them_eV": {"valence": -3.8, "conduction": 0.78}, "peaks_that_it_adds_in_that_gap": [{"eV": -0.8, "state": "filled", "states_on_the_near_atoms": 1.6, "mostly_on": ["Hf131", "Hf153", "Hf160"]}, {"eV": 0.61, "state": "empty", "states_on_the_near_atoms": 0.7, "mostly_on": ["Hf131", "Hf135", "Hf160", "Hf134"]}], "bader_electrons_gained_by_the_electrode": -0.02, "bader_charges": {"Hf153": 2.18, "Hf131": 2.04, "Hf160": 2.51}, "their_changes_from_the_clean_stack": {"Hf153": -0.48, "Hf131": -0.48, "Hf160": -0.19}, "spin_on_the_near_atoms_muB": 0.0, "shift_of_the_oxide's_bands_eV_by_distance_from_that_interface": {"6 Å": 0.08, "9 Å": 0.14, "12 Å": 0.1, "14 Å": 0.08, "17 Å": 0.04}}}, "run_times": ["search of the defect's forms with the learned potential PET-MAD, 5 runs (287 to 289 atoms): 107 to 526 s each on 16 vCPUs (AMD EPYC).", "relaxation with r²SCAN, 20 runs (287 to 289 atoms): 193 to 729 s each on 16 vCPUs (AMD EPYC).", "single point with r²SCAN, 14 runs (287 to 289 atoms): 289 to 1,610 s each on 32 vCPUs (AMD EPYC).", "relaxation with r²SCAN, 7 runs (287 atoms): 482 to 1,503 s each on 32 vCPUs (AMD EPYC).", "relaxations with a learned potential, and not DFT, 5 runs (287 to 289 atoms): 9 to 16 s each on one shared H100.", "single point with HSE06, 8 runs (287 to 289 atoms): 202 to 312 s each on one H200.", "relaxation with HSE06, 7 runs (287 to 288 atoms): 38 to 133 s each on one H200.", "relaxation with HSE06 (287 atoms): 87 s on one H100.", "single point with LAK, 8 runs (287 to 289 atoms): 785 to 2,962 s each on 32 vCPUs (AMD EPYC, Intel Xeon).", "survey of an interstitial's places with the learned potential PET-MAD, 2 runs (289 atoms): 107 to 192 s each on 16 vCPUs (AMD EPYC).", "single point with PBEsol, 5 runs (287 to 289 atoms): 450 to 705 s each on 32 vCPUs (AMD EPYC)."]}